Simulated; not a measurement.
{"formula": "Pr2Mn3Cu9P7", "space_group": "P-6", "property": "Bader charges", "method": {"name": "r²SCAN, with Bader's analysis of the density", "program": "our DFT code", "known_error": "In our tests on ten compounds of lanthanides with 4f in the core, our DFT code's charge on the lanthanide was 0.03 to 0.08 e higher than VASP's, and no other element's differed by more."}, "notes": ["Sites are numbered by element in the order of the structure's list, and are given only where an element's atoms differ by 0.05 e or more.", "A Bader charge is not an oxidation state: in a salt it's usually smaller, and in an alloy it also counts how the atoms share the space.", "Our own script averages the atoms' charges, and gives any maximum of the density on a bond between two like atoms of a non-metal or metalloid to those atoms.", "Electrons between the atoms, as in an electride, count as an atom's unless the density has a maximum there.", "The remaining notes are on the crystal's structure and ground state.", "Pr is calculated as trivalent, with its 4f electrons held in the core, so their moment and levels are left out. Its PAW file is pslibrary's, regenerated with an added f projector that was set by agreement with VASP.", "r²SCAN can give a metal moments that are too large, or that the real one lacks, and can choose the wrong order."], "caution": "The crystal's structure or ground state is in some doubt; see the notes after the results.", "values": {"mean_charges_e": {"Pr": 1.62, "Mn": 0.99, "Cu": 0.18, "P": -1.12}, "charges_of_unlike_sites_e": {"P1": -1.21, "P2": -1.09, "P3": -1.11}, "mean_basin_volumes_Å3": {"Pr": 18.6, "Mn": 11.3, "Cu": 11.9, "P": 18.4}}, "structure": {"cell": {"a": 9.583, "c": 3.861}, "sites": [["Pr", "1a", 0, 0, 0], ["Pr", "1d", "1/3", "2/3", 0.5], ["Mn", "3j", 0.4486, 0.2106, 0], ["Cu", "3j", 0.0925, 0.7155, 0], ["Cu", "3k", 0.0392, 0.2828, 0.5], ["Cu", "3k", 0.5061, 0.4528, 0.5], ["P", "1f", "2/3", "1/3", 0.5], ["P", "3j", 0.0763, 0.4497, 0], ["P", "3k", 0.252, 0.2159, 0.5]], "relaxed_in": "r²SCAN", "starting_structure": "a measured one from the Crystallography Open Database"}, "ground_state": {"method": "r²SCAN", "program": "our DFT code", "energy_above_hull_meV_per_atom": 0, "magnetic_order_without_4f_moments": "ferrimagnetic", "kind_of_order_is_decided_in_this_method": false}, "notes_on_the_results": {"notes": ["The remaining notes are on the crystal's structure and ground state.", "The magnetic order is undecided, since the lowest states are too close to rank with confidence.", "A non-collinear magnetic order, of which none was calculated, is likely to be lower.", "In its magnetic order, a distortion shifts atoms by up to 0.03 Å, which is averaged out in the structure that is given."]}, "run_times": {"this_property": ["Our DFT code, r²SCAN single point with Bader charges (21 atoms, 468 k-points, spin-polarised): 4.7 min on 16 vCPUs (AMD EPYC)."]}}